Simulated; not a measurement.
{"formula": "Ba2IrN", "space_group": "P4/mmm", "property": "relaxed structure and formation energy", "method": {"name": "r²SCAN+rVV10", "program": "dft", "known_error": "On compounds with a large volume per atom in our tests, it missed measured formation enthalpies by 0.06 eV per atom and volumes by 1.7% on average. Its competing phases and elements may have used one too. Put on one zero, their energies agreed within 0.13 meV per atom in nine of ten, but about one magnetic run in fifty ended in another state."}, "notes": ["A learned potential took the relaxation's first steps, and DFT finished it. No distortion of lower symmetry was looked for, except any that an order of spins or orbitals brings, so the crystal may be unstable against one.", "The values with spin–orbit coupling rest on a further run, with no atom moved. All the others leave it out.", "The hull is built from a list of measured and predicted phases of these elements, in the same method. Most of those were relaxed by a learned potential and then loosely by DFT, which in a few left the potential's cell as it was.", "In our tests the cohesive energies of 22 transition metals missed by 0.4 eV per atom on average, and a compound carries its elements' errors in proportion.", "The states at the Fermi level are averaged over about 0.1 eV.", "The formation energy is relative to bcc Ba, fcc Ir and N₂ molecules.", "Our list of phases has no other structure of this formula, so none was compared."], "structure": {"cell": {"a": 5.685, "c": 3.769}, "sites": [["Ba", "2e", 0, 0.5, 0.5], ["Ir", "1a", 0, 0, 0], ["N", "1b", 0, 0, 0.5]], "relaxed_in": "r²SCAN+rVV10", "before_relaxation": {"source": "a calculated one from the Alexandria database", "space_group": "P4/mmm", "cell": {"a": 5.773, "c": 3.813}, "sites": [["Ba", "2e", 0, 0.5, 0.5], ["Ir", "1a", 0, 0, 0], ["N", "1b", 0, 0, 0.5]]}}, "values": {"formation_energy_eV_per_atom": -0.61, "energy_above_hull_meV_per_atom": 0, "cohesive_energy_eV_per_atom": 4.82, "band_gap_eV": 0.0, "states_at_fermi_level_per_eV_per_atom": 0.75, "unenhanced_sommerfeld_coefficient_mJ_per_K2_per_mol_of_atoms": 1.76, "density_g_per_cm3": 6.56, "volume_Å3_per_atom": 30.45, "magnetic_order": "none", "formation_energy_with_spin_orbit_eV_per_atom": -0.604, "band_gap_with_spin_orbit_eV": 0.0, "states_at_fermi_level_with_spin_orbit_per_eV_per_atom": 0.71, "dimensions_of_bonding": 3, "is_polar": false, "nearest_neighbours_Å": {"Ir–N": 1.88, "Ba–N": 2.84}, "neighbours": {"Ba": "2 N at 2.84 Å (180° apart) and 4 Ir at 3.41 Å", "Ir": "2 N at 1.88 Å (180° apart) and 8 Ba at 3.41 Å", "N": "2 Ir at 1.88 Å (180° apart) and 4 Ba at 2.84 Å [NIr₂Ba₄ octahedron]"}, "shortest_distances_of_other_pairs_Å": {"Ba–Ba": 3.77, "Ir–Ir": 3.77}, "lowest_mixture_of_other_formulas": [{"formula": "BaIrN", "space_group": "P4/mmm", "share_of_atoms": 0.4, "formation_energy_eV_per_atom": -0.712, "structure_is_from": "our own calculations"}, {"formula": "Ba2N", "space_group": "R-3m", "share_of_atoms": 0.35, "formation_energy_eV_per_atom": -0.637, "structure_is_from": "the Materials Project"}, {"formula": "Ba8Ir7", "space_group": "P-6m2", "share_of_atoms": 0.25, "formation_energy_eV_per_atom": -0.282, "structure_is_from": "our own calculations"}], "energy_above_that_mixture_meV_per_atom": -32}, "notes_on_the_results": {"notes": ["The relaxed crystal is itself among the listed phases, one from Alexandria.", "No moments survive from a start with parallel spins. The first, coarse run had moments, which died in the relaxation."]}, "run_times": {"relaxation_and_ground_state": ["The learned potential PET-MAD, first guess at the structure, which DFT may not use (4 atoms): 14 s on 4 vCPUs (AMD EPYC).", "r²SCAN+rVV10 single point, 3 runs (4 atoms): from 6 s (250 k-points, light settings) to 10 s (72 k-points, spin-polarised) on 4 vCPUs (AMD EPYC), summing to 24 s.", "r²SCAN+rVV10 relaxation, 2 runs (4 atoms, 4 steps): 7 s (300 k-points, spin-polarised) and 13 s (1,764 k-points) on 16 vCPUs (AMD EPYC).", "r²SCAN+rVV10 single point with band energies (4 atoms, 350 k-points, bands at 165 k-points): 13 s on 4 vCPUs (AMD EPYC).", "r²SCAN+rVV10 single point with density of states (4 atoms, 1,458 k-points): 21 s on 4 vCPUs (AMD EPYC).", "r²SCAN+rVV10+SOC single point with density of states (4 atoms, 1,458 k-points): 9 s on 16 vCPUs (AMD EPYC).", "Together these used 13 vCPU-minutes."]}}